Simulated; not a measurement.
{"material": "amorphous SiO₂/largely crystalline HfO₂ with an oxide layer of 50% Ga and 50% Sn, at 3.6×10¹⁴ cations/cm²", "family": "thinner and thicker dipole layers between amorphous silica and largely crystalline hafnia", "design": {"dopant": "Sn", "codopant": "Ga", "share": 50, "cations": 4}, "added_cations_1e14_per_cm2": {"Ga": 1.81, "Sn": 1.81}, "method": "Learned potentials made this structure. NEP89 quenched the two films, and PET-MAD relaxed them, and then, with every mass set to 25 u, melted the middle of the stack at 5000 K, held it at 3200 K for 4.5 ps, cooled it to 1400 K in 9 ps and then to 100 K, and relaxed it. r²SCAN in our DFT code at 500 eV (PAW, Γ point, dipole correction) then relaxed it for up to 12 steps, towards 0.12 eV/Å. Atoms tagged 0 stayed where the potentials put them, and those tagged 2 moved as one body. The undoped stacks' and crystalline oxides' values were calculated beforehand in our DFT code, with the same PAW files. A threshold shift is the vacuum step of a blank, which is the same stack with a layer of HfO₂, less this stack's. The blank's layer has as many cations as this one. What HSE06 adds to the blank is taken from a blank with eight. No cell was tested for whether bonds still join the silica to the hafnia.", "check_against_measurements": {"summary": "At these doses this method failed its check, on La, Al and Y. With 4 cations their shifts from the blank were 0.165 V off (root mean square), where predicting no shift gives 0.166, and with 12 they were 0.37 V off, against 0.29. From the stack with no layer, which wasn't the check's zero, they were 0.05 and 0.20 V off. At both doses the three came out in the measured order, and differences between them were 0.04 and 0.31 V off, against 0.26 and 0.47 for predicting none. The measured values were interpolated or scaled from other doses. The other elements, and the gap, thickness and energy, are unchecked.", "properties": {}}, "limits": "There is no silicon channel, gate metal or fixed charge, and the layer was put at the interface by hand. The potentials have no explicit long-range electrostatics. PET-MAD's energies favour large dipoles more than r²SCAN's do, so it probably exaggerates differences between layers. The slab's free faces can set its gap. The melt's height is fixed by an assumed volume for each oxide, which the added thickness mostly repeats.", "zero_of_the_shifts": "The blank only adds HfO₂ to HfO₂, which should shift nothing, yet its vacuum step lies 0.21 ± 0.05 V from that of the stack with no layer, for an unknown cause. So the zero of these shifts is unsure by about that much, and those from the blank were mostly more negative than the measured ones.", "cells": 119, "threshold_shift_V": {"mean": 0.028, "standard_error": 0.079}, "added_thickness_angstrom": {"mean": 1.285, "standard_error": 0.025}, "slab_gap_r2SCAN_plus_HSE06_opening_eV": {"mean": 4.222, "standard_error": 0.074}, "energy_per_cation_from_crystalline_oxide_eV": {"mean": 0.639, "standard_error": 0.067}, "single_cells_shifts_V": [-0.28, -0.59, 0.84, 1.93, -0.57, 0.67, -0.36, -0.77, 0.52, 1.12, -0.42, -1.4, -1.5, 0.4, -0.27, -0.42, 0.96, -0.41, -0.16, -0.64, -0.9, 1.73, 0.07, 0.37, -0.21, -0.64, 0.26, -1.71, 0.21, 0.11, -0.74, 0.94, -0.72, 0.4, -0.09, 0.59, -1.62, -0.1, 0.35, 0.02, 0.9, -0.23, 0.55, 1.82, 0.37, -0.3, 0.95, -0.05, -0.73, 1.96, -0.48, 0.84, -1.4, 0.78, -1.0, -0.51, 0.17, 1.46, -0.3, 0.5, 0.5, -0.24, -0.46, 0.54, 0.9, -1.99, 0.81, 1.56, 0.3, -0.25, 0.44, 1.48, -1.19, -0.88, -0.28, 0.79, 0.39, 1.1, -0.21, 0.58, 0.67, -2.03, -0.94, -0.22, 0.19, 0.99, 0.25, 0.55, 0.79, 0.32, -1.09, 0.46, 0.05, -0.68, 0.11, 0.07, 0.29, 1.2, -0.17, 0.19, -0.39, -0.73, 1.06, -1.36, -1.12, -0.87, 0.86, -1.04, 0.04, 0.18, -2.18, 0.19, -0.22, -0.39, 0.97, -0.01, -1.06, 1.26, 0.93], "report": "Means over 119 cells, each ± its standard error. Learned potentials melted, quenched and relaxed them, and r²SCAN relaxed their middles further.\nLeft out: 9 because the gap was under 0.2 eV.\nThreshold shift from the blank: +0.03 ± 0.08 V. Single cells scatter by 0.86 V, with quartiles of −0.50, +0.07 and +0.59 V.\nThat is a dipole of +0.02 ± 0.06 D for each added cation, counted positive where the hafnia's side is positive.\nFrom the stack with no layer, the shift would be +0.28 ± 0.07 V. At this dose that zero came nearer the measurements, on the three elements that were compared.\nFormal ionic charges on the same atoms, with no electronic screening, would give −0.66 ± 0.32 V from the blank.\nIn 4 of the cells, HSE06 at fixed atoms moves the shift by −0.00 ± 0.02 V. That isn't included.\nNo measured shift was compared for Ga.\nNo measured shift was compared for Sn.\nGa: effective coordination number 4.0, with Ga–O bonds of 1.86 Å. Of its oxygens, 39% also bind Si and 65% Hf. Its depths have a standard deviation of 1.8 Å.\nSn: effective coordination number 4.7, with Sn–O bonds of 2.01 Å. Of its oxygens, 43% also bind Si and 60% Hf. Its depths have a standard deviation of 1.7 Å.\nAgainst the stack with no layer, Si–O–Si bridges change by −1.7 ± 0.2 a cell, and oxygens on just one Si by +3.5 ± 0.4. Against the blank, whose HfO₂ itself opens about two bridges, they change by −0.1 ± 0.2 and +0.3 ± 0.4.\nCells with an O–O bond: 1.\nThickness added to the stack with no layer: +1.29 ± 0.02 Å. The melt was held 1.20 Å taller, by an assumed 33.2 Å³ for each added cation with its oxygen, so this thickness mostly repeats an input.\nGap of the whole slab: 4.22 ± 0.07 eV, against 5.13 in the blank. It is r²SCAN's mean of 3.13 eV, plus the 1.09 eV that HSE06 adds in 4 of the cells.\nIn r²SCAN the highest filled state lies 95% on O, with 32% in the two unmelted outer layers. In r²SCAN the lowest empty state lies 55% on O, 29% on Sn, 10% on Hf, with 5% in the two unmelted outer layers. A state's shares are as our DFT code divides it among the atoms, and another division would give other shares.\nEnergy to take in a cation from Ga₂O₃ (space group 12, relaxed in r²SCAN in VASP) and SnO₂ (space group 136, relaxed in r²SCAN in VASP): +0.64 ± 0.07 eV. It includes what the fast quench leaves in the glass.\nThe blank's layer has as many cations as this one. What HSE06 adds to the blank is taken from a blank with eight. No cell was tested for whether bonds still join the silica to the hafnia.\nr²SCAN's root mean square force on the melted atoms was 0.21 eV/Å before it relaxed them. The largest force left in a cell has a median of 0.10 eV/Å, and is at most 2.03.", "run_times": ["melt and quench of 2 cells with the learned potential PET-MAD, 64 runs (155 atoms): 1,915 to 4,981 s each on 4 vCPUs (AMD EPYC, Intel Xeon).", "r²SCAN relaxation in our DFT code, 128 runs (155 atoms): 108 to 999 s each on 16 vCPUs (AMD EPYC, Intel Xeon).", "HSE06 single point in our DFT code, 4 runs (155 atoms): 549 to 798 s each on 16 vCPUs (AMD EPYC, Intel Xeon)."]}